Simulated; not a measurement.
{"formula": "K2PbSnSb2", "space_group": "P3m1", "property": "spin–orbit splittings at the band edges", "method": {"name": "r²SCAN with spin–orbit coupling", "program": "dft", "known_error": "In our tests on 11 semiconductors with no atom heavier than tellurium, r²SCAN's split-off energies were typically 5% under the measured ones (in Carrier and Wei, arXiv:cond-mat/0403409), while its gaps are usually too narrow, and its spin splittings have had only one test against measurement (Sakano et al., arXiv:1205.3005)."}, "notes": ["The bands, and so the gap, were made self-consistent with spin–orbit coupling, with no atom moved.", "The remaining notes are on the crystal's structure and ground state.", "Without spin–orbit coupling, the gap in r²SCAN+rVV10 of a compound of Pb, Bi or Po can be far wider than the real one, as it is in PbTe and Bi₂Te₃."], "structure": {"cell": {"a": 5.586, "c": 7.232}, "sites": [["K", "1a", 0, 0, 0], ["K", "1a", 0, 0, 0.4946], ["Pb", "1b", "1/3", "2/3", 0.7117], ["Sn", "1c", "2/3", "1/3", 0.2102], ["Sb", "1b", "1/3", "2/3", 0.2707], ["Sb", "1c", "2/3", "1/3", 0.7869]], "relaxed_in": "r²SCAN+rVV10", "starting_structure": "a calculated one from the Open Quantum Materials Database"}, "values": {"r²SCAN_gap_without_the_coupling_eV": 0.08, "r²SCAN_gap_with_the_coupling_eV": 0.0}, "ground_state": {"method": "r²SCAN+rVV10", "program": "dft", "energy_above_hull_meV_per_atom": 93, "magnetic_order": "none"}, "notes_on_the_results": {"notes": ["With the coupling any gap is under 0.05 eV in this functional, so there are no band edges to tell of.", "The remaining notes are on the crystal's structure and ground state.", "Spin–orbit coupling takes the ground state's density of states at the Fermi level from 0.00 to 0.13 per eV per atom."]}, "run_times": {"this_property": ["r²SCAN single point, 2 runs (6 atoms): 7 s (4×4×4 k-mesh) and 10 s (240 k-points) on 4 vCPUs (Intel Xeon).", "r²SCAN single point with band energies, 5 runs (6 atoms, 144 k-points): from 12 s (bands at 32 k-points) to 23 s (bands at 106 k-points) on 4 vCPUs (Intel Xeon), summing to 74 s.", "r²SCAN+SOC single point with band energies (6 atoms, 100 k-points, with a search for the band edges over many further k-points): 24 s on 16 vCPUs (Intel Xeon).", "Together these used 12 vCPU-minutes."]}}